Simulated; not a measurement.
{"step": "cyclo[C(C(CH2)(CH3))CH(O)CHC(CH2)CHCH]* + O* → cyclo[C(C(CH2)2)CH(O)CHC(CH2)CHCH]* + OH*", "face": "Ru(0001)", "about": "Part of a network of reactions for the thermal atomic layer deposition of Ru on itself. The slab was cut from the crystal at rev-vdW-DF2's lattice (a = 2.711, c = 4.276 Å), and is 6.4 Å thick, with its lowest 50% of atoms held. In rev-vdW-DF2's tests of this slab with Cl, CO and an adatom, a finer k-mesh than the energies' moved an energy of adsorption by up to 0.01 eV (0.5%), a wider cell (where the site was the same) by 0.01 eV (0.6%), and more held layers by 0.07 eV (3.3%), where the percentages are of those energies' mean size.", "method": "Plane-wave PAW DFT in our DFT code. rev-vdW-DF2 made the structures and vibrations, from starts that learned potentials proposed, and r²SCAN+rVV10, optB88-vdW and RPBE are single points on those structures. optB88-vdW is close kin to rev-vdW-DF2, so their agreement shows little, and RPBE has no dispersion, so it binds large fragments too weakly. A star marks what is adsorbed. Each fragment is alone in its cell on a clean face, where a film that grows is crowded and rough. Energies are electronic, with no zero-point energy unless they say so. The slab is Ru100, with its lowest 50 atoms held, in a cell of 1.59 nm² by 25 Å, with a dipole correction. Its k-mesh is 2×2 shifted for structures and 3×3 shifted for energies, which are extrapolated from a Gaussian smearing of 0.2 eV. Each energy had a search for lower electronic states. rev-vdW-DF2's also tested for a magnet, and the other methods have spin only where it found one. Wavenumbers are with the slab held still, so by the reduced mass the stretch of a bond to one of its atoms is too low, by up to about half where that atom is much the lighter. Reactants and products are each at their lowest found, and apart, from runs that aren't among those timed here. Atoms count as bonded within 1.22 times the sum of their covalent radii plus 0.1 Å, and hollows of different stacking aren't told apart.", "search": "The learned potential PET-MAD began 18 scans and 40 guesses with the bonds half made, and refined the lowest, which it also tried at 24 other places. Another learned potential climbed from 32 copies of the lowest tops. DFT tried 4 of the lowest paths, and a lower one may exist. Moves between sites and conformers are taken to be faster than the step. One calculator jumped between all these structures, which is the likely cause of any warning on its trajectory's energy.", "known_errors": ["Against 15 barriers of small molecules on Ru, Rh, Ir and NiAl, derived from measurements (three are those of functionals that match molecular beams, one of them RPBE), the mean absolute error was 0.41 eV (46% of the mean size) in rev-vdW-DF2, 0.50 (55%) in r²SCAN+rVV10, 0.35 (39%) in optB88-vdW and 0.16 (18%) in RPBE. On average rev-vdW-DF2 put the 7 from the gas 0.56 eV (77%) too low, the 5 splittings on the surface 0.29 eV (31%) too low and the 3 recombinations 0.28 eV (22%) too high. In rev-vdW-DF2, 29 differences between them of over 0.2 eV (0.87 on average) were 58% off, and 86% had the right sign. So rev-vdW-DF2 missed our pass mark (0.2 eV and 25%, with differences under 50% off and 85% right in sign). RPBE met it. Trends between faces are barely tested. No measured case had a halogen, a precursor or a large ligand, or was on Mo or a silicide.", "A random 162 steps were searched again on PET-MAD alone, about three times as hard and from another seed. In rev-vdW-DF2 its top was over 0.1 eV lower (about 14% of a typical barrier) in 24, and that much higher in 11. Only 10 of the lower ones were converged saddles that lead to the products, and those were at most 0.5 eV lower.", "As a test of the program alone, VASP made r²SCAN+rVV10 single points on the same structures for 1099 steps of smaller fragments without spin. Its barriers differed from our DFT code's by a mean 0.004 eV (0.6% of their mean size), and by at most 0.03."], "outcome": "The top is a saddle that was converged on DFT's forces, with a negative curvature along its mode. DFT relaxations from its two sides gave the structures before and after it. Those could stop at 0.05 eV/Å, so either may be a shelf and no true minimum.", "top_above_the_reactants_eV": {"rev-vdW-DF2": 1.13, "r²SCAN+rVV10": 1.28, "optB88-vdW": 1.21, "RPBE": 1.19, "range": "0.15 eV, 12% of their mean size (0.15 eV without RPBE)"}, "reaction_energy_eV": {"rev-vdW-DF2": 0.07, "r²SCAN+rVV10": 0.1, "optB88-vdW": 0.1, "RPBE": 0.11, "range": "0.04 eV, of values near zero (0.03 eV without RPBE)", "signs": "agree"}, "rates": {"about": "By transition-state theory, at kT/h over the highest in free energy of the top and the two sides, with no tunnelling, diffusion or count of equivalent paths. Where two fragments meet, a constant is per site, and is to be multiplied by both coverages. The adsorbate's atoms vibrate harmonically on a rigid slab, with imaginary modes and those under 50 cm⁻¹ raised to that, which understates the entropy of what is loosely bound.", "°C": [200, 300, 400], "forward": {"rev-vdW-DF2_zero_point_change_to_the_top_eV": -0.16, "rev-vdW-DF2_prefactor_over_the_top_at_300_°C_per_s": "6.1e+12", "log10_rate_constant_per_s": {"rev-vdW-DF2": [2.4, 4.2, 5.6], "r²SCAN+rVV10": [0.8, 2.9, 4.5], "optB88-vdW": [1.6, 3.6, 5.0], "RPBE": [1.8, 3.7, 5.1], "range": [1.6, 1.3, 1.1], "range_without_RPBE": [1.6, 1.3, 1.1]}}, "backward": {"rev-vdW-DF2_zero_point_change_to_the_top_eV": -0.15, "rev-vdW-DF2_prefactor_over_the_top_at_300_°C_per_s": "5.0e+12", "log10_rate_constant_per_s": {"rev-vdW-DF2": [2.9, 4.6, 5.8], "r²SCAN+rVV10": [1.7, 3.6, 5.0], "optB88-vdW": [2.4, 4.2, 5.5], "RPBE": [2.8, 4.5, 5.8], "range": [1.2, 1.0, 0.8], "range_without_RPBE": [1.2, 1.0, 0.8]}}}, "in_rev-vdW-DF2": {"apart": {"cyclo[C(C(CH2)(CH3))CH(O)CHC(CH2)CHCH]*": "C to 1 Ru (×7); H to 1 Ru; O to 1 Ru", "O*": "O to 3 Ru", "cyclo[C(C(CH2)2)CH(O)CHC(CH2)CHCH]*": "C to 1 Ru (×7); O to 1 Ru", "OH*": "O to 3 Ru"}, "along_the_path": {"before": {"eV_against_the_top_on_the_structures_mesh": -0.82, "parting_C14–H16_Å": 1.16, "forming_H16–O23_Å": 2.59, "bonded": "C to 1 Ru (×6); C to 2 Ru; H to 1 Ru; O to 1 Ru; O to 3 Ru"}, "top": {"eV_against_the_top_on_the_structures_mesh": 0.0, "parting_C14–H16_Å": 1.43, "forming_H16–O23_Å": 1.37, "bonded": "C to 1 Ru (×7); H to 1 Ru; O to 1 Ru; O to 2 Ru"}, "after": {"eV_against_the_top_on_the_structures_mesh": -1.04, "parting_C14–H16_Å": 3.29, "forming_H16–O23_Å": 0.97, "bonded": "C to 1 Ru (×7); O to 1 Ru; O to 3 Ru"}}, "at_the_top": {"bonds_to_the_slab_Å": {"C1–Ru(s)": [2.18], "C5–Ru(s)": [2.16], "C7–Ru(s)": [2.43], "C9–Ru(s)": [2.13], "C11–Ru(s)": [2.16], "C14–Ru(s)": [2.31], "H16–Ru(s)": [1.99], "O20–Ru(s)": [1.98], "C21–Ru(s)": [2.15], "O23–Ru(s)": [2.04, 2.04]}, "own_bonds_Å": {"C1–C4": 1.45, "C4–C5": 1.45, "C5–C7": 1.45, "C7–C9": 1.45, "C9–C10": 1.48, "C10–C11": 1.46, "C10–C14": 1.48, "C9–C18": 1.54, "C18–O20": 1.41, "C4–C21": 1.45, "C18–C21": 1.53}, "bader_charge_e": -1.79, "bader_charges_e": {"C1": -0.15, "C4": -0.06, "C5": -0.12, "C7": -0.13, "C9": -0.11, "C10": -0.06, "C11": -0.15, "C14": -0.23, "C18": 0.55, "O20": -0.96, "C21": -0.14, "O23": -0.91}, "work_function_eV": {"clean": 5.29, "with_it": 4.61}, "d_band_centre_of_the_bonded_atoms_when_clean_eV": -1.46, "largest_move_of_a_slab_atom_Å": 0.08, "wavenumbers_cm-1": "1459i 112 119 128 210 253 289 301 317 326 339 354 363 397 408 434 451 470 489 491 510 540 580 604 616 627 651 666 679 755 765 805 844 854 889 908 929 935 942 965 980 1016 1045 1075 1142 1162 1185 1219 1238 1254 1272 1280 1313 1342 1372 1390 1399 1419 1437 2792 2927 2957 2977 2992 2994 3039 3050 3053 3058", "structure_Å": "C1 0.00 0.00 2.22; H2 -0.86 -0.53 2.64; H3 0.11 1.01 2.63; C4 1.23 -0.77 2.16; C5 2.51 -0.08 2.16; H6 2.57 0.90 2.63; C7 3.73 -0.85 2.04; H8 4.66 -0.29 2.25; C9 3.77 -2.30 2.10; C10 5.07 -3.00 2.13; C11 6.33 -2.25 2.17; H12 7.17 -2.82 2.59; H13 6.30 -1.24 2.59; C14 5.15 -4.45 2.39; H15 4.26 -4.84 2.88; H16 5.16 -5.69 1.66; H17 6.09 -4.71 2.91; C18 2.48 -3.01 2.54; H19 2.51 -3.12 3.65; O20 2.37 -4.32 2.01; C21 1.23 -2.21 2.14; H22 0.32 -2.68 2.53; O23 5.19 -7.06 1.54; Ru(s) -0.23 0.20 0.06; Ru(s) 2.50 0.23 0.01; Ru(s) 3.84 -2.13 -0.02; Ru(s) 6.58 -2.13 0.03; Ru(s) 5.21 -4.49 0.07; Ru(s) 2.45 -4.47 0.04; Ru(s) 1.10 -2.16 -0.01; Ru(s) 3.84 -6.90 0.03; Ru(s) 6.56 -6.88 0.05"}}, "notes": ["Whatever has over nine atoms other than H is in a wider cell than the rest. Each energy is taken against its own cell's clean slab."], "run_times": ["a search for a fragment's poses with the learned potential PET-MAD (122 atoms): 1,087 s on 16 vCPUs (AMD EPYC).", "a search for a step's saddles with the learned potential PET-MAD (123 atoms): 1,997 s on 16 vCPUs (AMD EPYC).", "rev-vdW-DF2 search for a saddle and its ends in our DFT code, with the learned potential PET-MAD choosing the steps, 2 runs (123 atoms): 1,194 to 2,539 s each on 16 vCPUs (AMD EPYC).", "rev-vdW-DF2 relaxation of a slab in our DFT code (100 atoms): 82 s on 16 vCPUs (AMD EPYC).", "rev-vdW-DF2 single point on a slab in our DFT code, with a search for lower electronic states, 3 runs (100 to 123 atoms): 47 to 1,230 s each on 16 vCPUs (AMD EPYC).", "r²SCAN+rVV10 single point on a slab in our DFT code, with a search for lower electronic states, 2 runs (100 to 123 atoms): 266 to 547 s each on 16 vCPUs (AMD EPYC).", "optB88-vdW single point on a slab in our DFT code, with a search for lower electronic states, 2 runs (100 to 123 atoms): 78 to 205 s each on 16 vCPUs (AMD EPYC).", "RPBE single point on a slab in our DFT code, with a search for lower electronic states, 2 runs (100 to 123 atoms): 54 to 159 s each on 16 vCPUs (AMD EPYC).", "searches for saddles and their ends with a learned potential, and not DFT (123 atoms): 8 s on one shared H100.", "rev-vdW-DF2 force constants of an adsorbate by finite differences in our DFT code, 4 runs (123 atoms): 1,555 to 2,164 s each on 16 vCPUs (AMD EPYC)."]}